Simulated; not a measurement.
{"formula": "K2NbI4Br2", "space_group": "C2/m", "property": "magnetic ground state among collinear orders", "method": {"name": "r²SCAN+rVV10", "program": "dft", "known_error": "On insulators without a U in our tests, it told rightly whether a magnet has a net moment or is an antiferromagnet in 124 of 135, missed measured ordered moments by 0.4 μB on average, and gave an order to 9 of 22 that really have none. Its competing phases and elements may have used any of our builds. Put on one zero, their energies agreed within 0.13 meV per atom in nine of ten, but about one magnetic run in fifty ended in another state."}, "notes": ["The moments are spins alone, and a site's is that within a sphere whose radius is about 0.4 of its atom's shortest bond. That holds only a third to three quarters of a 4d or 5d ion's spin.", "The values with spin–orbit coupling rest on a further run, with no atom moved and the spins started along c. All the others leave it out.", "Without a U, the gap in r²SCAN+rVV10 of a compound with moments on an open d shell can be several times too narrow."], "caution": "Some of these results are doubtful; see the notes after them.", "structure": {"cell": {"a": 10.02, "b": 11.698, "c": 7.48, "beta": 131.76}, "sites": [["K", "4g", 0, 0.2259, 0], ["Nb", "2c", 0, 0, 0.5], ["I", "4h", 0, 0.2427, 0.5], ["I", "4i", 0.3005, 0, 0.9934], ["Br", "4i", 0.2019, 0, 0.407]], "relaxed_in": "r²SCAN+rVV10", "starting_structure": "a calculated one, made by putting other elements into a structure from the Materials Project or the Crystallography Open Database and relaxing it with the learned potential PET-OMat"}, "values": {"magnetic_order": "antiferromagnetic", "kind_of_order_is_decided_in_this_method": true, "net_moment_μB_per_formula_unit": 0.0, "site_moments_μB": {"Nb": [0.68, -0.68]}, "with_spin_orbit": {"sizes_of_spin_moments_μB": {"Nb": 0.67}}, "without_it_on_the_same_k_points": {"sizes_of_spin_moments_μB": {"Nb": 0.68}}, "list_of_orders": [{"order": "the ground state's order (spins opposed in all of the Nb–Nb pairs at 7.48 Å, all at 7.51 Å and none at 7.71 Å)", "energy_meV_per_magnetic_atom": -5.0}, {"order": "spins opposed in none of the Nb–Nb pairs at 7.48 Å, none at 7.51 Å and all at 7.71 Å", "energy_meV_per_magnetic_atom": -4.2}, {"order": "spins opposed in none of the Nb–Nb pairs at 7.48 Å, all at 7.51 Å and half at 7.71 Å", "energy_meV_per_magnetic_atom": -2.2}, {"order": "spins opposed in all of the Nb–Nb pairs at 7.48 Å, none at 7.51 Å and half at 7.71 Å", "energy_meV_per_magnetic_atom": -2.0}, {"order": "parallel spins", "energy_meV_per_magnetic_atom": 0}]}, "ground_state": {"method": "r²SCAN+rVV10", "program": "dft", "energy_above_hull_meV_per_atom": 3}, "notes_on_the_results": {"notes": ["By their coarse meshes of k-points, the list's energies can be several meV off.", "Spins are opposed in all of the Nb–Nb pairs at 7.48 Å and in all at 7.52 Å. The spins form alternating (001) layers, 5.6 Å apart. With its spins parallel, the net moment is 1.00 μB per formula unit, which counts the spin outside the spheres too.", "This is the lowest state found from seven collinear starts. The list's distances and energies, per Nb, are from rougher runs with fewer k-points, on the structure relaxed from parallel spins. With the two compared states relaxed and with the full k-points, this state lies 5.1 meV per Nb below parallel spins. The list leaves out further states, from +0.5 up."]}}